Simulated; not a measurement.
{"formula": "Mg2MnO4", "space_group": "Cmmm", "property": "orbital make-up of the electronic states", "method": {"name": "r²SCAN+U (U = 1.7 eV on Mn), with Löwdin's projections of the states", "program": "our DFT code", "known_error": "In our tests on eleven compounds of Cr to Ni, VASP's U, which acts on other orbitals than our DFT code's, gave the d states 1 to 9 points more of the valence edge, in one made the lowest empty state another band's, and moved the d states' centre up by up to 0.4 eV and the anion's p down by up to 0.6 in the five where those were compared, while another choice of orbitals often changes a share by 10 to 60% of itself."}, "notes": ["Our DFT code projects the states on free atoms' orbitals, made orthogonal by Löwdin's method, and our own script averages over energy, so counts and shares are approximate.", "A shell's centre is the mean energy of the middle 80% of its filled states, over all its element's atoms, and its marks are the means around their 10% and 90% points. Its count includes its share of the bonds, so a formally empty shell has one too.", "What a shell has below the lowest energy that is counted, as in the 2s bands of N, O and F, is left out, so its count can be short.", "Energies are from the valence-band top, and states are counted down to −12 eV. A shell may have gaps between its marks, so its centre is a mean and needn't be a level. Weight in a distant band can pull a mark far out, and the centre too.", "The U lowers the filled states of the shell that it acts on and raises the empty ones, so these figures depend on its size.", "The shares of the highest filled and the lowest empty state are means over any states that are degenerate with them. Those within 0.3 eV can differ, since a flatter band nearby can outweigh that state.", "The rest of the states lies in shells that aren't named, such as most elements' outer s, or in no orbital, as between the atoms. Most metals' empty p shells aren't projected on, so their neighbours' counts and shares take in part of that weight.", "The remaining notes are on the crystal's structure and ground state.", "In our tests on oxides, the gap in r²SCAN with a U missed measured ones by 0.5 eV on average, and was about as often too wide as too narrow.", "r²SCAN+U can choose the wrong magnetic order, or give one to a crystal that really has none."], "structure": {"cell": {"a": 5.943, "b": 8.339, "c": 2.906}, "sites": [["Mg", "4e", 0.25, 0.25, 0], ["Mn", "2c", 0.5, 0, 0.5], ["O", "4g", 0.289, 0, 0], ["O", "4j", 0, 0.2723, 0.5]], "relaxed_in": "r²SCAN+U (U = 1.7 eV on Mn)", "starting_structure": "a calculated one from the Alexandria database"}, "values": {"filled_shells": {"Mn 3d": {"electrons_per_atom": 4.8, "centre_eV": -3.26, "lower_mark_eV": -5.3, "upper_mark_eV": -0.8}, "O 2p": {"electrons_per_atom": 5.2, "centre_eV": -2.08, "lower_mark_eV": -4.3, "upper_mark_eV": -0.4}}, "shares_within_0.3_eV_of_the_valence_band_top_percent": {"O 2p": 92, "Mn 3d": 7, "the rest": 2}, "shares_within_0.3_eV_of_the_conduction_band_bottom_percent": {"Mn 3d": 52, "O 2p": 42, "the rest": 6}, "shares_of_the_highest_filled_state_percent": {"O 2p": 99, "the rest": 1}, "shares_of_the_lowest_empty_state_percent": {"Mn 3d": 54, "O 2p": 39, "the rest": 8}}, "ground_state": {"method": "r²SCAN+U", "program": "our DFT code", "energy_above_hull_meV_per_atom": 9, "magnetic_order": "antiferromagnetic"}, "notes_on_the_results": {"notes": ["The remaining notes are on the crystal's structure and ground state.", "The crystal lies 9 meV per atom above another structure of this formula, one built by analogy with a form of Mg₂TiO₄, in space group P4_122."]}, "run_times": {"this_property": ["Our DFT code, r²SCAN+U single point with density of states (14 atoms, 135 k-points, 1,330-point k-mesh for the density of states, spin-polarised): 27 s on 16 vCPUs (AMD EPYC)."]}}